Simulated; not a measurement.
{"formula": "SrAgAlF6", "space_group": "P-31c", "property": "spin–orbit splittings at the band edges", "method": {"name": "r²SCAN with spin–orbit coupling", "program": "dft", "known_error": "In our tests on 11 semiconductors with no atom heavier than tellurium, r²SCAN's split-off energies were typically 5% under the measured ones (in Carrier and Wei, arXiv:cond-mat/0403409), while its gaps are usually too narrow, and its spin splittings have had only one test against measurement (Sakano et al., arXiv:1205.3005)."}, "notes": ["The bands, and so the gap, were made self-consistent with spin–orbit coupling, with no atom moved.", "The crystal has an inversion, which with time reversal keeps every level twofold, so no band's spins are split.", "The remaining notes are on the crystal's structure and ground state.", "r²SCAN puts Cu's and Ag's filled d levels too high, so such a compound's gap is typically 1 to 2 eV too narrow, and can close."], "structure": {"cell": {"a": 5.911, "c": 8.218}, "sites": [["Ag", "2b", 0, 0, 0], ["Sr", "2c", "1/3", "2/3", 0.25], ["Al", "2d", "2/3", "1/3", 0.25], ["F", "12i", 0.0797, 0.4113, 0.6274]], "relaxed_in": "r²SCAN", "starting_structure": "a calculated one from the Alexandria database"}, "values": {"r²SCAN_gap_without_the_coupling_eV": 3.51, "r²SCAN_gap_with_the_coupling_eV": 3.38, "valence_top_at": "Γ", "conduction_bottom_at": "Γ", "valence_spin_splitting_meV": 0, "valence_spin_splitting_coefficient_α_eV_Å": 0, "conduction_spin_splitting_meV": 0, "conduction_spin_splitting_coefficient_α_eV_Å": 0}, "ground_state": {"method": "r²SCAN", "program": "dft", "energy_above_hull_meV_per_atom": 71, "magnetic_order": "none"}, "notes_on_the_results": {"notes": ["Without the coupling, neither edge is a threefold level that lies clear of the other bands, so no split-off energy is given."]}, "run_times": {"this_property": ["r²SCAN+SOC single point with band energies (18 atoms, 48 k-points, with a search for the band edges over many further k-points): 9 s on 16 vCPUs (Intel Xeon)."]}}